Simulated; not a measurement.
{"formula": "Y2HfAg", "space_group": "P4/mmm", "property": "Bader charges", "method": {"name": "r²SCAN, with Bader's analysis of the density", "program": "our DFT code", "known_error": "In our tests on over 100 crystals, our DFT code's and VASP's mean charges of an element differed by 0.01 e in the median, and by about 0.3 e at most, in perchlorates, where our DFT code's match a calculation with all the electrons."}, "notes": ["A Bader charge is not an oxidation state: in a salt it's usually smaller, and in an alloy it also counts how the atoms share the space.", "Our own script averages the atoms' charges, and gives any maximum of the density on a bond between two like atoms of a non-metal or metalloid to those atoms.", "Electrons between the atoms, as in an electride, count as an atom's unless the density has a maximum there.", "The values leave out spin–orbit coupling."], "values": {"mean_charges_e": {"Y": 1.25, "Hf": -1.15, "Ag": -1.35}, "mean_basin_volumes_Å3": {"Y": 18.6, "Hf": 34.6, "Ag": 29.1}}, "structure": {"cell": {"a": 3.421, "c": 8.623}, "sites": [["Y", "2g", 0, 0, 0.2654], ["Hf", "1c", 0.5, 0.5, 0], ["Ag", "1d", 0.5, 0.5, 0.5]], "relaxed_in": "r²SCAN", "starting_structure": "a calculated one from the Alexandria database"}, "ground_state": {"method": "r²SCAN", "program": "our DFT code", "energy_above_hull_meV_per_atom": 120, "magnetic_order": "none"}, "run_times": {"this_property": ["Our DFT code, r²SCAN single point with Bader charges (4 atoms, 2,250 k-points): 39 s on 4 vCPUs (Intel Xeon)."]}}